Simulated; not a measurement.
{"formula": "BaCaHgSb2", "space_group": "Cmc2_1", "property": "refractive index and optical absorption", "method": {"name": "r²SCAN with spin–orbit coupling, by independent particles, with the shift that would give HSE06's gap without the coupling, and without excitons, local fields or phonons", "program": "dft", "known_error": "In our tests it missed 15 measured gaps of compounds of Tl, Pb or Bi by 0.4 eV on average, mostly too low, and eight refractive indices were 4% too high."}, "notes": ["Each transition is smeared by 0.1 eV, which limits how well an onset is placed.", "The remaining notes are on the crystal's structure and ground state.", "The ground state's two gaps alone don't show whether spin–orbit coupling has inverted the bands.", "With spin–orbit coupling a gap in r²SCAN+rVV10 is usually too narrow, unless the bands are inverted, so it needn't be nearer the real one than the gap without."], "caution": "Some of these results are doubtful; see the notes after them.", "values": {"refractive_index_at_long_wavelengths": 3.58, "electronic_permittivity": 12.8, "refractive_index_at_589_nm": 4.65, "refractive_index_at_589_nm_by_polarisation": {"along a": 4.55, "along b": 4.55, "along c": 4.86}, "birefringence_at_long_wavelengths": 0.09, "birefringence_at_589_nm": 0.318, "abbe_number": null, "onset_of_direct_absorption_at_1_per_μm_eV": 0.7, "onset_above_band_gap_eV": 0.23, "onset_of_direct_absorption_at_10_per_μm_eV": 1.77, "direct_absorption_at_589_nm_per_μm": 21, "efficiency_of_an_ideal_solar_cell_0.5_μm_thick_by_direct_absorption_percent": 11.8}, "structure": {"cell": {"a": 4.717, "b": 18.631, "c": 7.409}, "sites": [["Ba", "4a", 0, 0.1978, 0], ["Ca", "4a", 0, 0.0182, 0.307], ["Hg", "4a", 0, 0.4035, 0.1466], ["Sb", "4a", 0, 0.1658, 0.5167], ["Sb", "4a", 0, 0.4406, 0.5311]], "relaxed_in": "r²SCAN+rVV10", "starting_structure": "a calculated one from the Open Quantum Materials Database"}, "ground_state": {"method": "r²SCAN+rVV10", "program": "dft", "energy_above_hull_meV_per_atom": 0, "magnetic_order": "none"}, "notes_on_the_results": {"notes": ["Every transition is moved up by 0.22 eV, which without the coupling would make the least direct gap 0.65 eV, as in HSE06. The coupling narrows r²SCAN's least direct gap by 0.15 eV, to 0.28 eV, which the shift makes 0.50 eV. It narrows r²SCAN's band gap by 0.16 eV, and the same change turns the 0.63 eV in HSE06 into 0.48 eV.", "Some polarisation reaches 1 per μm at 0.59 eV, and at 1.14 eV all of them do, a spread of 0.55 eV. By axis, it is first reached at 1.14 eV along a, 0.79 eV along b and 0.59 eV along c.", "Up to 7 eV, the mean ε₂, smoothed by 0.1 eV, has a peak of 18 at 2.5 eV.", "Light of 589 nm lies above the direct gap, so the index there is the real part of a complex one, which we haven't tested and which can change fast with the wavelength. The mean index doesn't rise from 656 nm to 486, where it is 4.36 and 4.04, so it has no Abbe number.", "Sunlight (AM1.5G) offers 66.8 mA/cm² above the band gap of 0.48 eV, of which a film 500 nm thick on a mirror, with no reflection at its front, absorbs 58.5. With only the radiative loss of a perfect absorber with that gap, a film's efficiency would be 11.8%.", "Without the coupling, by the same functional and shift, absorption would reach 1 per μm at 0.84 eV, which is 0.21 eV above its band gap of 0.63 eV; the spread between polarisations would be 0.58 eV; at 589 nm the absorption would be 18 per μm and the index 4.64; a film's efficiency would be 17.7%.", "The coupling could be strong enough here to have inverted the bands, which this crystal's symmetry wouldn't show. If it has, this isn't an ordinary insulator's spectrum.", "The onsets share the error of HSE06's gap. In our tests on 27 semiconductors to which it gave under 1 eV, HSE06 missed the measured gap by 0.2 eV on average.", "The remaining notes are on the crystal's structure and ground state.", "In r²SCAN+rVV10, a gap as narrow as this crystal's is often half the real one, or less."]}, "run_times": {"this_property": ["r²SCAN single point, 2 runs (10 atoms): 13 s (36 k-points) and 35 s (120 k-points) on 4 vCPUs (Intel Xeon).", "r²SCAN single point with band energies (10 atoms, 80 k-points, bands at 102 k-points): 10 s on 16 vCPUs (AMD EPYC).", "r²SCAN single point with band energies (10 atoms, 80 k-points, bands at 22 k-points): 39 s on 4 vCPUs (Intel Xeon).", "HSE06 single point with band energies (10 atoms, 48 k-points, bands at 2 k-points): 32 s on 16 vCPUs (Intel Xeon).", "r²SCAN+SOC single point with band energies (10 atoms, 48 k-points, with a search for the band edges over many further k-points): 57 s on 16 vCPUs (Intel Xeon).", "r²SCAN+SOC ground state and band symmetries (10 atoms, 144 k-points): 2.4 min on 16 vCPUs (Intel Xeon).", "r²SCAN+SOC single point with independent-particle optics (10 atoms, 80 k-points, 2,160-point k-mesh for the optics, 294 bands): 20 min on 16 vCPUs (Intel Xeon).", "r²SCAN single point with independent-particle optics (10 atoms, 80 k-points, 2,160-point k-mesh for the optics, 147 bands): 3.9 min on 16 vCPUs (Intel Xeon).", "r²SCAN single point with independent-particle optics (10 atoms, 135 k-points, 147 bands, k·p interpolation between the k-points): 2.9 min on 4 vCPUs (Intel Xeon).", "Together these used 7.8 vCPU-hours."]}}